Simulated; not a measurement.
{"formula": "Co2Pt9Cu", "space_group": "P4/mmm", "property": "magnetic ground state among collinear orders", "method": {"name": "r²SCAN", "program": "dft", "known_error": "On metals of V to Ni other than oxides and halides in our tests, it told rightly whether a magnet has a net moment or is an antiferromagnet in 82 of 96, made strong magnets' net moments 14% too large on average, and gave moments to 13 of 22 that have no magnetic order. Its competing phases and elements may have used any of our builds. Put on one zero, their energies agreed within 0.13 meV per atom in nine of ten, but about one magnetic run in fifty ended in another state."}, "notes": ["The moments are spins alone, and a site's is that within a sphere whose radius is about 0.4 of its atom's shortest bond.", "A label such as Pt2 counts that element's sites, in the structure's order.", "The values with spin–orbit coupling rest on a further run, with no atom moved and the spins started along c. All the others leave it out.", "r²SCAN puts the magnetic metals Cr, Fe and Co too low in energy beside many of their compounds, so one that has been made can seem unstable, most of all where that element is among its competing phases.", "Plain r²SCAN's moments in the antiferromagnetic metals that we tested were about right where the measured ones are large, but 1 to 2 μB too high where those are about 2 μB or less. Plain r²SCAN also gives moments, small or large, to many metals that have no magnetic order."], "caution": "Some of these results are doubtful; see the notes after them.", "values": {"magnetic_order": "antiferromagnetic", "kind_of_order_is_decided_in_this_method": true, "net_moment_μB_per_formula_unit": 0.0, "site_moments_μB": {"Co": [2.33, -2.33], "Pt2": [0.08, -0.08, 0.0], "Pt4": [0.05, -0.05, 0.0]}, "with_spin_orbit": {"sizes_of_spin_moments_μB": {"Co": 2.3}}, "without_it_on_the_same_k_points": {"sizes_of_spin_moments_μB": {"Co": 2.32}}, "list_of_orders": [{"order": "the ground state's order (spins opposed in half of the Co–Co pairs at 3.86 Å, none at 3.99 Å and none at 7.67 Å)", "energy_meV_per_magnetic_atom": -34}, {"order": "spins opposed in half of the Co–Co pairs at 3.86 Å, none at 3.99 Å and all at 7.67 Å", "energy_meV_per_magnetic_atom": -28}, {"order": "spins opposed in none of the Co–Co pairs at 3.86 Å, none at 3.99 Å and all at 7.67 Å", "energy_meV_per_magnetic_atom": -27}, {"order": "spins opposed in half of the Co–Co pairs at 3.86 Å, all at 3.99 Å and all at 7.67 Å", "energy_meV_per_magnetic_atom": -26}, {"order": "spins opposed in all of the Co–Co pairs at 3.86 Å, none at 3.99 Å and none at 7.67 Å", "energy_meV_per_magnetic_atom": -3.5}, {"order": "parallel spins", "energy_meV_per_magnetic_atom": 0}]}, "structure": {"cell": {"a": 3.866, "c": 11.617}, "sites": [["Co", "2g", 0, 0, 0.3317], ["Pt", "1c", 0.5, 0.5, 0], ["Pt", "2e", 0, 0.5, 0.5], ["Pt", "2h", 0.5, 0.5, 0.3336], ["Pt", "4i", 0, 0.5, 0.167], ["Cu", "1a", 0, 0, 0]], "relaxed_in": "r²SCAN", "starting_structure": "a calculated one from the Alexandria database"}, "ground_state": {"method": "r²SCAN", "program": "dft", "energy_above_hull_meV_per_atom": 1}, "notes_on_the_results": {"notes": ["By their coarse meshes of k-points, the list's energies can be several meV off.", "Spins are opposed in half of the Co–Co pairs at 3.87 Å and in none at 3.91 Å. The spins form alternating (100) layers, 3.9 Å apart.", "This is the lowest state found from 13 collinear starts. The list's distances and energies, per Co, are from rougher runs with fewer k-points, on the structure relaxed from parallel spins. With the two compared states relaxed and with the full k-points, this state lies 36 meV per Co below parallel spins. The list leaves out further states, from −24 up."]}}